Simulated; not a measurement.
{"formula": "C5H11NO2S", "space_group": "P2_1", "property": "relaxed structure and formation energy", "method": {"name": "r²SCAN+rVV10", "program": "dft", "known_error": "On molecular and organic crystals with hydrogen in our tests, none with a Hubbard U, it put 14 formation energies 0.1 eV per atom below their measured enthalpies, and made volumes 5% too small, on average. Its competing phases and elements may have used any of our builds. Put on one zero, their energies agreed within 0.13 meV per atom in nine of ten, but about one magnetic run in fifty ended in another state."}, "notes": ["The hull is built from a list of measured and predicted phases of these elements, in the same method. Most of those were relaxed by a learned potential and then loosely by DFT, which in a few left the potential's cell as it was.", "The formation energy leaves out zero-point energy, which matters with so much hydrogen, and in our tests those of compounds rich in N–H bonds lay 0.06 to 0.19 eV per atom below their measured enthalpies.", "The cohesive energy is relative to free atoms, and not to free molecules.", "An organic compound can lie far above the hull and still keep, since its bonds change only over high barriers.", "The groups are judged by their atoms' distances, and leave out bonds to metals.", "A label such as C1 counts that element's sites, in the structure's order.", "The formation energy is relative to graphite, H₂ molecules, O₂ molecules, N₂ molecules and orthorhombic S₈.", "Our list of phases has no other structure of this formula, so none was compared.", "In a crystal of molecules, the gap in r²SCAN+rVV10 was typically 35 to 45% narrower than by G₀W₀ in our tests."], "values": {"formation_energy_eV_per_atom": -0.376, "energy_above_hull_meV_per_atom": 98, "cohesive_energy_eV_per_atom": 4.27, "band_gap_eV": 4.49, "gap_is_direct": false, "least_direct_gap_eV": 4.53, "density_g_per_cm3": 1.43, "volume_Å3_per_atom": 8.65, "magnetic_order": "none", "covalent_groups_of_non_metals_per_formula_unit": {"C5H11NO2S": 1}, "dimensions_of_bonding": 0, "is_polar": true, "nearest_neighbours_Å": {"H–N": 1.03, "C–H": 1.09, "C–O": 1.25, "C–S": 1.8}, "neighbours": {"C1 and C10": "3 H at 1.09 Å and 1 S at 1.80 to 1.81 Å", "C2 and C7": "1 H at 1.09 Å, 1 N at 1.48 Å and 2 C at 1.53 Å", "C3 and C6": "2 O at 1.25 to 1.27 Å (125° apart) and 1 C at 1.53 Å", "C4 and C8": "2 H at 1.09 to 1.10 Å (106 to 108° apart) and 2 C at 1.52 to 1.53 Å (C–C–C 111 to 115°)", "C5 and C9": "2 H at 1.09 to 1.10 Å (108 to 109° apart), 1 C at 1.52 Å and 1 S at 1.81 to 1.82 Å (C–C–S 111 to 115°)", "H1, H3, H4, H5, H7, H9, H10, H12, H13, H14, H15, H17, H18, H19, H20 and H22": "1 C at 1.09 to 1.10 Å", "H2, H8, H11 and H16": "1 N at 1.03 to 1.04 Å, facing 1 O at 1.77 to 1.98 Å (N–H···O 138 to 173°)", "H6 and H21": "1 N at 1.04 to 1.06 Å, facing 1 O at 1.66 to 1.69 Å (N–H···O 176 to 177°)", "O1, O2, O3 and O4": "1 C at 1.25 to 1.27 Å", "N1 and N2": "3 H at 1.03 to 1.06 Å and 1 C at 1.48 Å", "S1 and S2": "2 C at 1.80 to 1.82 Å (98 to 100° apart)"}, "lowest_mixture_of_other_formulas": [{"formula": "H2O", "space_group": "R-3", "share_of_atoms": 0.3, "formation_energy_eV_per_atom": -1.067, "structure_is_from": "the Materials Project"}, {"formula": "C", "share_of_atoms": 0.212}, {"formula": "(NH4)2S", "space_group": "Fm-3m", "share_of_atoms": 0.206, "formation_energy_eV_per_atom": -0.377, "structure_is_from": "OQMD"}, {"formula": "CH4", "space_group": "I-43m", "share_of_atoms": 0.188, "formation_energy_eV_per_atom": -0.258, "structure_is_from": "the Materials Project"}, {"formula": "(NH4)2S5", "space_group": "P2_1/c", "share_of_atoms": 0.094, "formation_energy_eV_per_atom": -0.3, "structure_is_from": "the Materials Project"}], "energy_above_that_mixture_meV_per_atom": 98}, "measured": ["Measured at 120 K: a = 9.493 Å, b = 5.201 Å, c = 14.831 Å and β = 99.84° (Acta Chemica Scandinavica, 1996; COD 5000012). The relaxed volume is 4.1% smaller. In the measured cell, the relaxed fractional coordinates put every atom but H within 0.17 Å of its measured place, and every H within 0.37 Å. A measured place of H is often rough, above all where it was found with X-rays, which hardly see H and put it too near the atom that it is bonded to.", "Measured: volume 9.02 Å³/atom (diffraction)."], "structure": {"cell": {"a": 9.468, "b": 5.145, "c": 14.482, "beta": 101.3}, "sites": [["C", "2a", 0.0086, 0.0106, 0.4145], ["C", "2a", 0.1805, 0.9126, 0.1623], ["C", "2a", 0.1839, 0.8997, 0.8899], ["C", "2a", 0.2263, 0.8463, 0.2668], ["C", "2a", 0.2464, 0.0803, 0.3321], ["C", "2a", 0.3062, 0.0227, 0.1227], ["C", "2a", 0.3272, 0.7847, 0.8767], ["C", "2a", 0.3318, 0.7422, 0.7728], ["C", "2a", 0.3443, 1, 0.7237], ["C", "2a", 0.3886, 0.2825, 0.5716], ["H", "2a", 0.0174, 0.3261, 0.6222], ["H", "2a", 0.0244, 0.6298, 0.1253], ["H", "2a", 0.0893, 0.5956, 0.5695], ["H", "2a", 0.0855, 0.9778, 0.4801], ["H", "2a", 0.0918, 0.0518, 0.1518], ["H", "2a", 0.1122, 0.6983, 0.0391], ["H", "2a", 0.1446, 0.718, 0.2861], ["H", "2a", 0.1958, 0.5157, 0.1283], ["H", "2a", 0.2361, 0.6345, 0.7383], ["H", "2a", 0.2454, 0.113, 0.7178], ["H", "2a", 0.2763, 0.3965, 0.9027], ["H", "2a", 0.2985, 0.0191, 0.4028], ["H", "2a", 0.3147, 0.2282, 0.309], ["H", "2a", 0.2819, 0.3705, 0.5581], ["H", "2a", 0.3265, 0.7326, 0.2774], ["H", "2a", 0.3502, 0.5686, 0.9985], ["H", "2a", 0.4148, 0.9161, 0.9066], ["H", "2a", 0.4267, 0.6239, 0.7698], ["H", "2a", 0.4313, 0.2887, 0.5069], ["H", "2a", 0.4335, 0.1123, 0.7644], ["H", "2a", 0.457, 0.4662, 0.9241], ["H", "2a", 0.4603, 0.3927, 0.6257], ["O", "2a", 0.0993, 0.7553, 0.9227], ["O", "2a", 0.1588, 0.1323, 0.8643], ["O", "2a", 0.3281, 0.2624, 0.1286], ["O", "2a", 0.3835, 0.8591, 0.0898], ["N", "2a", 0.1257, 0.6716, 0.1114], ["N", "2a", 0.3536, 0.5356, 0.9289], ["S", "2a", 0.0803, 0.2439, 0.3427], ["S", "2a", 0.3817, 0.9477, 0.6069]], "relaxed_in": "r²SCAN+rVV10", "before_relaxation": {"source": "a measured one from the Crystallography Open Database", "space_group": "P2_1", "cell": {"a": 9.493, "b": 5.201, "c": 14.831, "beta": 99.84}, "sites": [["C", "2a", 0.0067, 0, 0.409], ["C", "2a", 0.1754, 0.9181, 0.1588], ["C", "2a", 0.1884, 0.9123, 0.8904], ["C", "2a", 0.2206, 0.8455, 0.2602], ["C", "2a", 0.2421, 0.0729, 0.325], ["C", "2a", 0.3014, 0.0301, 0.1193], ["C", "2a", 0.3304, 0.7946, 0.876], ["C", "2a", 0.3348, 0.7441, 0.7745], ["C", "2a", 0.3461, 0.9929, 0.7233], ["C", "2a", 0.3899, 0.253, 0.5695], ["H", "2a", 0.025, 0.3661, 0.628], ["H", "2a", 0.042, 0.6481, 0.122], ["H", "2a", 0.071, 0.5731, 0.577], ["H", "2a", 0.074, 0.9621, 0.463], ["H", "2a", 0.103, 0.0451, 0.154], ["H", "2a", 0.122, 0.7051, 0.05], ["H", "2a", 0.151, 0.7231, 0.272], ["H", "2a", 0.185, 0.5291, 0.125], ["H", "2a", 0.253, 0.6481, 0.749], ["H", "2a", 0.268, 0.0981, 0.721], ["H", "2a", 0.292, 0.4191, 0.906], ["H", "2a", 0.297, 0.0091, 0.378], ["H", "2a", 0.299, 0.1931, 0.305], ["H", "2a", 0.303, 0.3241, 0.555], ["H", "2a", 0.308, 0.7471, 0.274], ["H", "2a", 0.355, 0.5781, 0.993], ["H", "2a", 0.407, 0.9091, 0.899], ["H", "2a", 0.413, 0.6471, 0.771], ["H", "2a", 0.423, 0.2511, 0.516], ["H", "2a", 0.425, 0.0901, 0.761], ["H", "2a", 0.43, 0.4761, 0.924], ["H", "2a", 0.463, 0.3581, 0.611], ["O", "2a", 0.1028, 0.7703, 0.9227], ["O", "2a", 0.1657, 0.1416, 0.8658], ["O", "2a", 0.3205, 0.267, 0.124], ["O", "2a", 0.3803, 0.8692, 0.0878], ["N", "2a", 0.1224, 0.6821, 0.1079], ["N", "2a", 0.3555, 0.5512, 0.9287], ["S", "2a", 0.0793, 0.2347, 0.3409], ["S", "2a", 0.3776, 0.9283, 0.6083]]}}, "notes_on_the_results": {"notes": ["DFT reaches this structure both by itself and after a learned potential has taken the relaxation's first steps. No distortion of lower symmetry was looked for, except any that an order of spins or orbitals brings, so the crystal may be unstable against one.", "The strongest bonds, judged by their lengths, form separate C₅H₁₁O₂NS groups, and the shortest contact between those is H–O at 1.66 Å. Between atoms other than H it is O–N at 2.71 Å.", "No moments survive from a start with parallel spins.", "The band gap is indirect, from the zone-boundary point k = (0, 0, 0.5) to a point near k = (0, 0.46, 0.42). The least direct gap lies at Γ. Here k is in the reciprocal axes of the conventional cell."]}, "run_times": {"relaxation_and_ground_state": ["The learned potential PET-MAD, first guess at the structure, which DFT may not use (80 atoms): 76 s on 4 vCPUs (AMD EPYC).", "r²SCAN+rVV10 single point, 2 runs (80 atoms, 16 k-points, spin-polarised): 27 to 34 s each on 16 vCPUs (Intel Xeon).", "r²SCAN+rVV10 relaxation, 4 runs (80 atoms): from 39 s (12 k-points, 6 steps) to 2.1 min (60 k-points, 2 steps) on 16 vCPUs (Intel Xeon), summing to 4.8 min.", "r²SCAN+rVV10 single point with band energies, 3 runs (80 atoms, 18 k-points): from 26 s (bands at 15 k-points) to 57 s (bands at 43 k-points) on 16 vCPUs (Intel Xeon), summing to 1.9 min.", "Together these used 2.2 vCPU-hours."]}}